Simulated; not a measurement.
{"formula": "InSbCl6", "space_group": "P3", "property": "Mössbauer parameters", "of": {"nucleus": "121Sb"}, "method": {"name": "r²SCAN+rVV10", "program": "dft", "known_error": "In our tests its isomer shifts missed 16 measured ones by 0.5 mm/s on average, and its quadrupole couplings missed 83 measured ones of various elements, three of them Sb's, by 10% in the median."}, "notes": ["The parameters are for atoms at rest. Velocities are for the γ ray of 37.13 keV. The coupling is eQVzz, for the ground level's tabulated quadrupole moment Q of −543 mb (Stone, IAEA, INDC(NDS)-0833, 2021).", "The isomer shift is against InSb, from the density at the nucleus by a straight line that is fitted to the measured shifts of 16 sites. In our tests that line put InSb itself at +0.47 mm/s, and not at zero. How well it ranks similar crystals hasn't been tested.", "Spin–orbit coupling is left out, which can move the gradients at and beside In and Sb. In our tests it moved some heavy elements' by next to nothing, and Bi's in Bi₂Se₃ by over half.", "The remaining notes are on the crystal's structure and ground state.", "The crystal's structure is within 0.1 Å of space group P312.", "The gap of a halide in r²SCAN+rVV10 is typically 25 to 35% too narrow, by our tests."], "caution": "The crystal's structure or ground state is in some doubt; see the notes after the results.", "structure": {"cell": {"a": 6.58, "c": 5.986}, "sites": [["In", "1a", 0, 0, 0], ["Sb", "1b", "1/3", "2/3", 0.0006], ["Cl", "3d", 0.0026, 0.6868, 0.2434], ["Cl", "3d", 0.0088, 0.3187, 0.7545]], "relaxed_in": "r²SCAN+rVV10", "starting_structure": "a calculated one from the Open Quantum Materials Database"}, "values": {"sites": {"Sb": {"isomer_shift_mm_per_s": -10.9, "quadrupole_coupling_mm_per_s": -0.72, "Vzz_1e21_V_per_m2": 1.65, "asymmetry": 0.0, "Vzz_axis": "along c"}}}, "ground_state": {"method": "r²SCAN+rVV10", "program": "dft", "energy_above_hull_meV_per_atom": 51, "magnetic_order": "none"}, "notes_on_the_results": {"notes": ["By Löwdin's projections, Sb's valence shell holds 1.97 s and 1.90 p electrons, of which the p orbital along the axis of Vzz holds 0.63 electrons, and the two across it 0.64 each on average. These counts move charge from anions to cations, so they compare only between sites with like neighbours, and to about 0.03 electron. In our tests an imbalance of under 0.2 electron followed the gradient poorly. In a few test crystals an s electron was worth about −19 mm/s of shift, and a p electron +1.", "The remaining notes are on the crystal's structure and ground state.", "The crystal's relaxation began in space group P1 with 8 atoms in the primitive cell, and ended within 0.03 Å of the higher symmetry of space group P3.", "Started from a learned potential's guess instead, DFT relaxes the crystal into another form, with space group P1 and 27.91 Å³ per atom, which is 4 meV per atom lower."]}, "run_times": {"this_property": ["r²SCAN+rVV10 single point with electric field gradients (8 atoms, 216 k-points): 19 s on 16 vCPUs (Intel Xeon).", "r²SCAN+rVV10 single point (8 atoms, 216 k-points): 25 s on 16 vCPUs (Intel Xeon).", "Together these used 12 vCPU-minutes."]}}